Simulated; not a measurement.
{"formula": "Mg3HgS4", "space_group": "P-43m", "property": "point defect", "of": {"defect": "interstitial Mg"}, "method": {"name": "HSE06 supercell at one k-point, with the atoms held where r²SCAN left them after a search in PBEsol, and corrected for its size", "program": "VASP 6.6.1, with our DFT code for the band gap and the permittivities, and pydefect 0.10.1 for the correction"}, "notes": ["Charges from +2 to 0 were calculated, in a supercell of 48 atoms whose images lie 9.9 Å apart. There, at one mean-value k-point, away from Γ, VASP relaxed seven defect structures with PBEsol, and then, with r²SCAN, the best at each charge that the defect held. A relaxation stops, often at its first step in the second functional, once it is predicted to gain under 4 meV more in the first or 8 meV in the second, and that gain is counted. One that runs out of steps may have up to 50 meV left. The size correction (after Kumagai and Oba) uses a static permittivity of 8.5.", "Only its likeliest places were calculated, so a lower one may have been missed. Only the nearest neighbours are listed, so longer bonds may be left out.", "The remaining notes are on the crystal's structure and ground state.", "The gap in r²SCAN is typically 20 to 30% too narrow, by our tests."], "caution": "Some of these results are doubtful; see the notes after them.", "values": {"host_band_gap_eV": 2.98, "stable_charges": null, "transition_levels": [{"charges": "+2/0", "above_valence_band_eV": null, "below_conduction_band_eV": null}]}, "structure": {"cell": {"a": 5.724}, "sites": [["Mg", "3c", 0, 0.5, 0.5], ["Hg", "1a", 0, 0, 0], ["S", "4e", 0.2587, 0.2587, 0.2587]], "relaxed_in": "r²SCAN", "starting_structure": "a calculated one, made by putting other elements into a structure from the Materials Project or the Crystallography Open Database and relaxing it with the learned potential PET-OMat"}, "ground_state": {"method": "r²SCAN", "program": "our DFT code", "energy_above_hull_meV_per_atom": 34, "magnetic_order": "none"}, "notes_on_the_results": {"notes": ["VASP then ran HSE06 on four of the defect's structures and on the perfect cell, with the atoms held. Those are the states that were stable in r²SCAN or might become so, and the hybrid hasn't tested any other charge. The valence-band top is the perfect cell's highest level, moved by r²SCAN's step from its k-point to the true top, and the gap of 3.0 eV is HSE06's by our DFT code. These values leave out spin–orbit coupling, which narrows the ground state's gap by 0.02 eV.", "As the Fermi level rises through the gap, the defect's charge seems to go from +2 to 0. (+2/0) isn't settled: at a charge of +1, the study in r²SCAN, with self-interaction taken out, traps its electron, and the hybrid binds it less than that study does, and by under 0.6 eV if at all, on a structure from that study. Whatever that state's energy, the charges +2 and 0 cross 2.62 eV above the valence-band top and 0.36 eV below the conduction-band bottom. The charge of 0 may not be stable at all, since the state at a charge of +1 may lie lower. No negative state was found to be stable in the gap.", "Counting from the valence-band top, the study from r²SCAN's energies, in the same gap, has (+2/+1) at 2.15 eV; (+1/0) unsettled at 2.92 eV. That study's energy at a charge of +1 isn't plain r²SCAN's, whose self-interaction tends to spread a carrier. The trapped electron's energy is taken from its orbital, as calculated in the same structure without that carrier. Not all of that study's levels are settled.", "At a charge of +2, it has 4 S at 2.40 Å. At a charge of 0, it has 4 S at 2.45 to 2.68 Å and 1 Hg at 2.59 Å, and one Hg atom has moved 1.0 Å off its site.", "With self-interaction taken out, the study in r²SCAN traps an electron 0.83 eV from the conduction-band bottom, at a charge of +1. Methods can differ by half an eV or more on such a carrier, even on one structure.", "No run was made at a negative charge, since the search stops where PBEsol shows no level of the defect's own for more electrons, so such a state isn't ruled out.", "These further numbers aren't settled. A state at a charge of +1 isn't counted, since a carrier is bound less than in r²SCAN with its self-interaction taken out. If it is counted, then by HSE06's own states, at +2, +1 and 0, the metastable (+2/+1) lies 0.33 eV below the conduction-band bottom.", "HSE06 often makes so wide a gap too narrow, by a few tenths of an eV or, in the widest, by over 2 eV, so levels may lie further from one edge or both than is given, and one just inside the true gap may be missed.", "Another form of this crystal is 4 meV per atom lower, so this one may be unstable to a distortion that this supercell can't hold."], "on_the_method": {"known_error": "This sort of defect wasn't checked systematically, but donors' levels deeper than 0.1 eV were 0.3 eV from measured ones on average, and anion vacancies' 0.5 eV."}}, "run_times": {"this_property": ["Our DFT code, r²SCAN single point (8 atoms, 54 k-points): 3 s on 4 vCPUs (AMD EPYC 9R45).", "Our DFT code, HSE06 single point with band energies (8 atoms, 54 k-points, bands at 2 k-points): 20 s on 16 vCPUs (AMD EPYC).", "Our DFT code, r²SCAN single point with band energies (8 atoms, 5×5×5 k-mesh, bands at 4 k-points): 5 s on 4 vCPUs (Intel Xeon 6975P-C).", "Our DFT code, r²SCAN DFPT Γ-point phonons, permittivity and Born charges with their ground state (8 atoms, 5×5×5 k-mesh, further k-points of its own for the field's response): 23 s on 16 vCPUs (AMD EPYC).", "pydefect, finite-size charge corrections, 15 runs: 2 to 3 s each on 4 vCPUs, summing to 34 s.", "Its runs, timed or not, include those on the perfect crystal, and the semilocal search for the defect's structures."]}}